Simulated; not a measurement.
{"formula": "PdSeO3", "space_group": "P2_1/m", "property": "orbital make-up of the electronic states", "method": {"name": "r²SCAN+rVV10, with Löwdin's projections of the states", "program": "our DFT code", "known_error": "In our tests on 61 crystals, our DFT code and VASP agreed within 0.05 eV on a centre and 1 point on a share nine times in ten, but another choice of orbitals often changes a share by 10 to 60% of itself, and typically moves a centre by 0.1 eV, or by 0.3 for an early metal's d and 0.7 for a metal's p."}, "notes": ["Our DFT code projects the states on free atoms' orbitals, made orthogonal by Löwdin's method, and our own script averages over energy, so counts and shares are approximate.", "A shell's centre is the mean energy of the middle 80% of its filled states, over all its element's atoms, and its marks are the means around their 10% and 90% points. Its count includes its share of the bonds, so a formally empty shell has one too.", "What a shell has below the lowest energy that is counted, as in the 2s bands of N, O and F, is left out, so its count can be short.", "Energies are from the valence-band top, and states are counted down to −12 eV. A shell may have gaps between its marks, so its centre is a mean and needn't be a level. Weight in a distant band can pull a mark far out, and the centre too.", "The shares of the highest filled and the lowest empty state are means over any states that are degenerate with them. Those within 0.3 eV can differ, since a flatter band nearby can outweigh that state.", "The rest of the states lies in shells that aren't named, such as most elements' outer s, or in no orbital, as between the atoms. Most metals' empty p shells aren't projected on, so their neighbours' counts and shares take in part of that weight.", "These states are calculated without spin–orbit coupling, which would split Se 4p.", "The remaining notes are on the crystal's structure and ground state.", "In our tests on compounds of Rh, Ir, Pd, Pt or Au with oxygen or a halogen, the gap in r²SCAN+rVV10 was typically 30 to 50% narrower than HSE06's, which may itself be too wide."], "values": {"filled_shells": {"Pd 4d": {"electrons_per_atom": 8.5, "centre_eV": -1.95, "lower_mark_eV": -5.7, "upper_mark_eV": -0.7}, "Se 4p": {"electrons_per_atom": 2.1, "centre_eV": -5.93, "lower_mark_eV": -7.7, "upper_mark_eV": -2.1}, "O 2p": {"electrons_per_atom": 4.7, "centre_eV": -4.33, "lower_mark_eV": -7.4, "upper_mark_eV": -1.6}}, "shares_within_0.3_eV_of_the_valence_band_top_percent": {"Pd 4d": 76, "O 2p": 17, "the rest": 7}, "shares_within_0.3_eV_of_the_conduction_band_bottom_percent": {"Pd 4d": 49, "O 2p": 29, "Se 4p": 11, "the rest": 12}, "shares_of_the_highest_filled_state_percent": {"Pd 4d": 74, "O 2p": 19, "the rest": 7}, "shares_of_the_lowest_empty_state_percent": {"Pd 4d": 48, "O 2p": 23, "Se 4p": 16, "the rest": 12}}, "structure": {"cell": {"a": 3.87, "b": 6.385, "c": 6.112, "beta": 96.4}, "sites": [["Pd", "2a", 0, 0, 0], ["Se", "2e", 0.4376, 0.25, 0.6696], ["O", "2e", 0.2926, 0.25, 0.9411], ["O", "4f", 0.2965, 0.5395, 0.2901]], "relaxed_in": "r²SCAN+rVV10", "starting_structure": "a measured one from the Crystallography Open Database"}, "ground_state": {"method": "r²SCAN+rVV10", "program": "our DFT code", "energy_above_hull_meV_per_atom": 5, "magnetic_order": "none"}, "run_times": {"this_property": ["Our DFT code, r²SCAN+rVV10 single point with density of states (10 atoms, 112 k-points, 1,215-point k-mesh for the density of states): 10 s on 16 vCPUs (AMD EPYC)."]}}